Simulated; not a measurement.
{"formula": "SrAuScSe3", "space_group": "Pnma", "property": "electric field gradients and quadrupole couplings", "method": {"name": "r²SCAN", "program": "dft", "known_error": "These runs use's own PAW data, which differ from the ground state's."}, "notes": ["The gradients are for atoms at rest. Vzz is the tensor's principal value of largest size. A coupling is the size of eQVzz/h, for the isotope's tabulated quadrupole moment Q (Stone, IAEA, INDC(NDS)-0833, 2021). A site's number counts its element's sites in the structure's order.", "Spin–orbit coupling is left out, which can move the gradients at and beside Au. In our tests it moved some heavy elements' by next to nothing, and Bi's in Bi₂Se₃ by over half."], "caution": "Some of these results are doubtful; see the notes after them.", "values": {"sites": {"Sr": {"Vzz_1e21_V_per_m2": 2.82, "asymmetry": 0.2, "isotope": "87Sr", "quadrupole_coupling_size_MHz": 20.8, "highest_NQR_line_MHz": 3.46}, "Au": {"Vzz_1e21_V_per_m2": 15.3, "asymmetry": 0.08, "Vzz_axis": "at 71° to its shortest bond (to Se)", "isotope": "197Au", "quadrupole_coupling_size_MHz": 202, "highest_NQR_line_MHz": 101}, "Sc": {"Vzz_1e21_V_per_m2": -1.41, "asymmetry": 0.58, "isotope": "45Sc", "quadrupole_coupling_size_MHz": 7.48, "highest_NQR_line_MHz": 1.55}, "Se1": {"Vzz_1e21_V_per_m2": -3.05, "asymmetry": 0.75}, "Se2": {"Vzz_1e21_V_per_m2": 17.4, "asymmetry": 0.23}, "Se3": {"Vzz_1e21_V_per_m2": 18.8, "asymmetry": 0.87}}}, "structure": {"cell": {"a": 13.612, "b": 4.033, "c": 10.545}, "sites": [["Sr", "4c", 0.2278, 0.25, 0.0545], ["Au", "4c", 0.5058, 0.25, 0.5972], ["Sc", "4c", 0.0102, 0.25, 0.3302], ["Se", "4c", 0.0994, 0.25, 0.5609], ["Se", "4c", 0.3606, 0.25, 0.758], ["Se", "4c", 0.3731, 0.25, 0.36]], "relaxed_in": "r²SCAN", "starting_structure": "a calculated one from the Open Quantum Materials Database"}, "ground_state": {"method": "r²SCAN", "program": "dft", "energy_above_hull_meV_per_atom": 65, "magnetic_order": "none"}, "notes_on_the_results": {"notes": ["Among the atoms of Au, Vzz lies along 2 different directions.", "By Löwdin's projections in the DFT code, Au's d orbitals hold 9.73 electrons, and dxy + dx²−y² − (dxz + dyz)/2 − dz² is −0.02, with z along the axis of Vzz. These counts move charge from anions to cations, so they compare only between sites with like neighbours, and to about 0.03 electron. A positive imbalance makes Vzz more positive, but uneven p orbitals, which aren't counted, often outweigh it.", "The gradient at Au is less sure than the known error says. Those of linear gold(I) were 11 to 38% too small, and those of square-planar gold(III) up to 1.9 mm/s off, most of all where the measured one is near zero.", "Where the asymmetry is near 1, Vzz's sign and axis say little.", "The remaining notes are on the crystal's structure and ground state.", "At its size, the gap in r²SCAN is typically 20 to 40% too narrow, by our tests, and can be under half the real one."]}, "run_times": {"this_property": ["r²SCAN single point with electric field gradients (24 atoms, 72 k-points): 41 s on 4 vCPUs (Intel Xeon).", "r²SCAN single point (24 atoms, 72 k-points): 26 s on 16 vCPUs (Intel Xeon).", "Together these used 9.7 vCPU-minutes."]}}